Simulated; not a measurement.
{"formula": "Na4DySc3Te8", "space_group": "R-3m", "property": "effective masses", "method": {"name": "r²SCAN+rVV10 without spin–orbit coupling or phonons, as the bare bands' conductivity masses, averaged over each edge's carriers at 300 K", "program": "Our DFT code and BoltzTraP2 26.3.1", "known_error": "We have no test with 4f electrons in the core, and in our tests against HSE06 with spin–orbit coupling, r²SCAN's mean masses were 8% off for the electrons of 12 semiconductors and 13% off for the holes of nine, which were mostly too light."}, "notes": ["A carrier's mass is the harmonic mean over directions.", "The distance to the next band is the least at one k-point, among the states within 0.1 eV of the edge.", "Spin–orbit coupling on its heavy atoms can change the masses markedly.", "Real 4f levels, which are left out, can lie within the gap, and then take the place of a band edge.", "Spin–orbit coupling splits a degenerate valence top, and can make the holes' density-of-states mass lighter.", "The calculated cell is nearly 4 copies of a smaller one. That folds the bands, so the next band can be the same one, brought from another wavevector.", "The remaining notes are on the crystal's structure and ground state.", "Dy is calculated as trivalent, with its 4f electrons held in the core, so their moment and levels are left out. Its PAW file is pslibrary's, regenerated with an added f projector that was set by agreement with VASP.", "Without spin–orbit coupling, a narrow gap in r²SCAN+rVV10 of a compound of Sb, Te, Hg or Tl can be too wide as well as too narrow.", "With spin–orbit coupling a gap in r²SCAN+rVV10 is usually too narrow, so it needn't be nearer the real one than the gap without.", "The ground state's values with spin–orbit coupling are our DFT code's without it, plus the changes that VASP finds in r²SCAN, since our DFT code can't add it with our PAW files that hold 4f electrons in the core."], "caution": "The crystal's structure or ground state is in some doubt; see the notes after the results.", "values": {"electron_mass_mₑ": 0.67, "electron_masses_by_direction_mₑ": {"in the ab plane": 0.57, "along c": 1.1}, "electron_density_of_states_mass_mₑ": 1.7, "effective_density_of_conduction_states_at_300_K_per_cm3": 5.4e+19, "distance_to_the_next_conduction_band_eV": 0.0, "hole_mass_mₑ": 0.44, "hole_masses_by_direction_mₑ": {"in the ab plane": 0.31, "along c": 2.9}, "hole_density_of_states_mass_mₑ": 0.99, "effective_density_of_valence_states_at_300_K_per_cm3": 2.5e+19, "distance_to_the_next_valence_band_eV": 0.0}, "structure": {"cell": {"a": 8.517, "c": 22.224}, "sites": [["Na", "3a", 0, 0, 0], ["Na", "9e", 0.5, 0, 0], ["Dy", "3b", 0, 0, 0.5], ["Sc", "9d", 0.5, 0, 0.5], ["Te", "6c", 0, 0, 0.2405], ["Te", "18h", 0.162, 0.838, 0.0908]], "relaxed_in": "r²SCAN+rVV10", "starting_structure": "a calculated one from the Alexandria database"}, "ground_state": {"method": "r²SCAN+rVV10", "program": "our DFT code", "energy_above_hull_meV_per_atom": 6, "magnetic_order_without_4f_moments": "none"}, "notes_on_the_results": {"notes": ["Two bands meet at the conduction bottom, to within 5 meV.", "Two bands meet at the valence top, to within 5 meV.", "The remaining notes are on the crystal's structure and ground state.", "The ground state's band edges weren't searched for again with spin–orbit coupling, so its gap with that may be too wide."]}, "run_times": {"this_property": ["Our DFT code, r²SCAN+rVV10 single point with band energies, 6 runs (16 atoms, 25 k-points): from 10 s (bands at 19 k-points) to 76 s (bands at 118 k-points) on 16 vCPUs, summing to 3.0 min.", "BoltzTraP2, band interpolation and Boltzmann transport (16 atoms, 6 bands, 618 irreducible k-points): 12 s on 4 vCPUs (Intel Xeon).", "Together these used 49 vCPU-minutes."]}}